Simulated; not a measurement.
{"material": "amorphous SiO₂/largely crystalline HfO₂ with an oxide layer of 50% Gd and 50% Ge", "family": "dipole layers between amorphous silica and largely crystalline hafnia", "design": {"dopant": "Ge", "codopant": "Gd", "share": 50}, "added_cations_1e14_per_cm2": {"Gd": 3.63, "Ge": 3.63}, "method": "Learned potentials made this structure. NEP89 quenched the two films, and PET-MAD relaxed them, and then, with every mass set to 25 u, melted the middle of the stack at 5000 K, held it at 3200 K for 4.5 ps, cooled it to 1400 K in 9 ps and then to 100 K, and relaxed it. r²SCAN in VASP at 420 eV (PAW, Γ point, dipole correction) then relaxed it for up to 12 steps, towards 0.12 eV/Å. Atoms tagged 0 stayed where the potentials put them, and those tagged 2 moved as one body. A threshold shift is the vacuum step of a blank, which is the same stack with a layer of HfO₂, less this stack's. The learned potential is poor for open 4f shells, so it melted Y in place of Gd, and only the DFT relaxation tells the two apart. There Gd is trivalent, with its 4f electrons held in the core, so their levels are left out of the gap. Our DFT code has no PAW file of Eu, Gd or Yb with 4f in the core, so VASP calculated these cells. The undoped ones are our DFT code's.", "check_against_measurements": "This method missed its check: for six elements, differences between mean shifts were 0.32 V off, where 0.25 was allowed and predicting no change gives 0.44. That supports a large change's direction, and not its size. The other quantities are unchecked. Measured with Gd alone, in other stacks: about −0.35 V from a cap of unknown dose, though +0.11 V without the gate's silicon overlayer (Caraveo-Frescas et al., Applied Physics Letters, 2012). No measured shift was compared for Ge.", "limits": "There is no silicon channel, gate metal or fixed charge, and the layer was put at the interface by hand. The potentials have no explicit long-range electrostatics. PET-MAD's energies favour large dipoles more than r²SCAN's do, so it probably exaggerates differences between layers. The slab's free faces can set its gap. The melt's height is fixed by an assumed volume for each oxide, which the added thickness mostly repeats.", "note": "This is one small glass. Its step scatters from glass to glass by 0.6 to 1.2 V, depending on the layer, so only the mean of many is a prediction. A state's shares are of its weight inside VASP's PAW spheres, and another division would give other shares.", "zero_of_the_shifts": "The blank only adds HfO₂ to HfO₂, which should shift nothing, yet its vacuum step lies 0.26 ± 0.05 V from that of the stack with no layer, for an unknown cause. So the zero of these shifts is unsure by about that much, and those from the blank were mostly more negative than the measured ones.", "threshold_shift_of_all_cells_V": {"mean": -0.28, "standard_error": 0.069, "cells": 125, "mean_from_the_stack_with_no_layer": -0.024}, "r2SCAN": {"vacuum_step_hafnia_less_silica_eV": -0.858, "slab_gap_eV": 3.692, "highest_filled_state_shares": {"O": 0.89, "Si": 0.0, "Hf": 0.03, "Gd": 0.07, "Ge": 0.01}, "lowest_empty_state_shares": {"O": 0.27, "Si": 0.0, "Hf": 0.53, "Gd": 0.02, "Ge": 0.17}, "threshold_shift_V": -0.787, "largest_force_left_eV_per_angstrom": 0.104, "dopants": {"Gd": {"effective_coordination_number": 5.18, "oxygen_bond_angstrom": 2.29, "share_of_its_oxygens_on_Si": 0.18, "share_of_its_oxygens_on_Hf": 0.65}, "Ge": {"effective_coordination_number": 4.63, "oxygen_bond_angstrom": 1.828, "share_of_its_oxygens_on_Si": 0.16, "share_of_its_oxygens_on_Hf": 0.74}}, "Si_O_Si_bridges": 46, "oxygens_on_one_Si": 4, "O_O_bonds": 0}, "structure_from_the_learned_potentials": {"cell_angstrom": [10.5, 10.5, 29.0], "elements": "O Si Si O O Si Si O O Si O O Si O O O O O Si O O O O O O O O O Si O O Si O O O Si Si O O O Si O O O Si O O Si O O Si Si Si O Si O O O O Si O O Si Si Si O Si Si O O O O O O Hf O Hf Hf O O O O Hf Hf O Hf O O O O O O Hf Hf O O Hf Hf O O Hf O O Hf Hf O O O O Hf Hf O O Hf O O Hf O O O O O Hf O O Hf O Hf O Hf O O O O Hf O O O Hf O O O O Hf Gd O Ge Ge O O O O Ge O Ge O O Gd Gd O O O O Gd O O", "tags": "0111010000010110100011110101010100000000111101111010001110010101110110011122112221212211122212112211221222211112112111221212121112222212112211211111111111111111111111", "positions_angstrom": [[0.079, 10.281, 7.627], [8.196, 3.381, 11.266], [7.016, 5.995, 10.697], [0.94, 3.552, 9.832], [1.404, 2.57, 7.423], [6.977, 3.801, 8.875], [5.028, 10.358, 6.991], [2.867, 2.865, 5.313], [10.083, 4.404, 7.647], [9.795, 4.608, 6.035], [2.537, 8.238, 8.396], [8.267, 3.2, 9.654], [1.362, 2.436, 5.802], [9.082, 9.6, 11.678], [1.303, 10.117, 11.998], [9.0, 10.304, 5.468], [7.786, 7.393, 10.816], [5.268, 10.115, 8.57], [1.043, 3.939, 8.223], [8.203, 4.44, 5.684], [8.457, 9.284, 9.169], [5.548, 6.161, 11.35], [1.572, 2.543, 12.335], [0.488, 8.902, 9.901], [4.459, 1.349, 6.688], [10.428, 0.848, 14.101], [0.972, 0.906, 5.411], [3.788, 9.537, 11.013], [0.024, 10.211, 5.99], [0.523, 4.945, 12.031], [4.045, 9.175, 6.458], [5.428, 2.679, 11.135], [6.815, 3.069, 7.467], [0.403, 8.743, 5.468], [2.076, 5.134, 7.828], [9.358, 0.05, 8.679], [3.682, 5.298, 8.05], [0.218, 3.483, 5.275], [10.279, 6.094, 5.586], [7.656, 1.917, 5.348], [4.154, 5.316, 11.236], [3.21, 8.57, 13.407], [7.857, 4.921, 11.586], [4.462, 3.786, 11.814], [0.621, 7.326, 6.208], [3.877, 5.317, 9.639], [4.836, 1.232, 10.828], [5.066, 10.24, 10.237], [6.484, 9.712, 10.9], [2.228, 7.192, 5.998], [2.929, 9.79, 12.415], [4.264, 2.882, 6.159], [7.805, 0.562, 6.213], [8.265, 0.832, 7.758], [0.068, 9.97, 10.98], [5.699, 3.286, 9.684], [6.994, 5.426, 9.14], [6.435, 10.212, 6.209], [4.238, 3.925, 7.416], [1.317, 6.344, 11.805], [4.31, 6.599, 7.297], [1.27, 6.557, 10.161], [3.308, 7.849, 7.007], [0.588, 3.457, 11.447], [1.148, 7.719, 9.065], [10.057, 0.714, 10.01], [7.058, 3.302, 5.896], [7.909, 8.968, 10.646], [2.928, 5.978, 12.03], [5.545, 3.432, 5.28], [0.199, 7.421, 7.793], [9.588, 2.818, 11.813], [9.87, 7.275, 20.172], [4.271, 6.903, 15.364], [4.343, 3.813, 22.199], [0.461, 3.816, 23.674], [5.943, 9.012, 19.682], [0.606, 5.794, 16.382], [5.758, 5.568, 21.716], [3.228, 5.563, 21.911], [2.902, 0.312, 23.722], [4.698, 7.406, 20.027], [7.006, 2.062, 23.3], [5.868, 5.632, 19.609], [8.48, 5.563, 21.912], [7.007, 9.062, 23.3], [6.324, 0.972, 14.684], [1.828, 3.885, 20.007], [4.23, 9.44, 16.138], [8.152, 7.311, 23.724], [5.712, 3.816, 23.672], [5.755, 2.066, 21.714], [1.061, 1.853, 19.525], [1.758, 9.06, 23.301], [0.099, 4.145, 15.556], [4.494, 3.801, 20.023], [1.757, 5.562, 23.302], [4.344, 7.313, 22.201], [8.278, 9.338, 14.376], [2.823, 2.38, 18.248], [1.757, 2.062, 23.3], [0.461, 0.316, 23.673], [1.698, 7.007, 15.289], [9.594, 3.813, 22.2], [9.593, 7.314, 22.2], [0.46, 7.317, 23.676], [0.506, 2.067, 21.716], [7.144, 9.267, 17.974], [7.024, 3.76, 19.698], [8.304, 7.354, 17.773], [5.537, 5.825, 16.33], [3.23, 9.062, 21.912], [8.351, 0.71, 16.465], [6.84, 2.444, 15.945], [8.152, 0.312, 23.722], [10.029, 0.391, 20.081], [5.803, 1.953, 19.523], [1.884, 0.017, 19.008], [2.902, 7.31, 23.724], [3.229, 2.065, 21.911], [8.464, 2.601, 14.67], [8.479, 9.064, 21.912], [10.046, 2.295, 15.881], [2.903, 3.812, 23.725], [7.201, 5.472, 17.952], [9.593, 0.314, 22.198], [1.838, 5.09, 17.856], [0.67, 8.921, 19.623], [4.717, 0.224, 20.001], [4.342, 0.314, 22.199], [5.71, 0.317, 23.672], [0.508, 5.567, 21.717], [8.479, 2.064, 21.91], [5.71, 7.316, 23.675], [0.671, 5.67, 19.635], [0.507, 9.066, 21.716], [9.637, 7.192, 16.131], [0.014, 1.633, 17.831], [7.008, 5.562, 23.301], [5.758, 9.066, 21.717], [1.751, 7.334, 19.291], [4.503, 5.224, 18.037], [8.153, 3.812, 23.724], [8.75, 0.267, 18.351], [6.568, 9.538, 15.78], [9.723, 3.846, 19.933], [1.591, 1.457, 13.743], [3.128, 4.069, 18.719], [9.716, 8.997, 18.188], [3.114, 0.647, 13.311], [7.29, 0.629, 19.685], [6.937, 2.462, 11.857], [8.462, 4.198, 18.659], [1.708, 9.498, 15.604], [3.082, 8.261, 15.208], [0.621, 7.479, 12.672], [5.964, 4.156, 15.465], [8.194, 0.786, 13.485], [10.421, 8.536, 14.53], [8.444, 3.109, 17.299], [7.155, 7.307, 19.607], [6.878, 7.335, 16.324], [5.693, 1.853, 17.555], [2.784, 0.488, 16.891], [9.696, 5.613, 18.126], [1.759, 1.954, 15.43]]}, "structure_after_r2SCAN": {"cell_angstrom": [10.5, 10.5, 29.0], "elements": "O Si Si O O Si Si O O Si O O Si O O O O O Si O O O O O O O O O Si O O Si O O O Si Si O O O Si O O O Si O O Si O O Si Si Si O Si O O O O Si O O Si Si Si O Si Si O O O O O O Hf O Hf Hf O O O O Hf Hf O Hf O O O O O O Hf Hf O O Hf Hf O O Hf O O Hf Hf O O O O Hf Hf O O Hf O O Hf O O O O O Hf O O Hf O Hf O Hf O O O O Hf O O O Hf O O O O Hf Gd O Ge Ge O O O O Ge O Ge O O Gd Gd O O O O Gd O O", "tags": "0111010000010110100011110101010100000000111101111010001110010101110110011122112221212211122212112211221222211112112111221212121112222212112211211111111111111111111111", "positions_angstrom": [[0.079, 10.281, 7.627], [8.246, 3.382, 11.246], [7.051, 5.987, 10.692], [0.96, 3.552, 9.807], [1.404, 2.57, 7.423], [7.0, 3.802, 8.871], [5.028, 10.358, 6.991], [2.867, 2.865, 5.313], [10.083, 4.404, 7.647], [9.795, 4.608, 6.035], [2.537, 8.238, 8.396], [8.3, 3.2, 9.632], [1.362, 2.436, 5.802], [9.148, 9.561, 11.627], [1.393, 10.113, 11.907], [9.0, 10.304, 5.468], [7.815, 7.385, 10.808], [5.268, 10.115, 8.57], [1.043, 3.939, 8.223], [8.203, 4.44, 5.684], [8.47, 9.269, 9.14], [5.585, 6.148, 11.346], [1.67, 2.533, 12.216], [0.504, 8.876, 9.868], [4.459, 1.349, 6.688], [10.587, 0.825, 13.954], [0.972, 0.906, 5.411], [3.836, 9.506, 10.901], [0.024, 10.211, 5.99], [0.55, 4.93, 12.004], [4.045, 9.175, 6.458], [5.471, 2.667, 11.132], [6.815, 3.069, 7.467], [0.403, 8.743, 5.468], [2.076, 5.134, 7.828], [9.358, 0.05, 8.679], [3.682, 5.298, 8.05], [0.218, 3.483, 5.275], [10.279, 6.094, 5.586], [7.656, 1.917, 5.348], [4.197, 5.296, 11.229], [3.317, 8.528, 13.257], [7.907, 4.919, 11.572], [4.511, 3.774, 11.814], [0.621, 7.326, 6.208], [3.908, 5.302, 9.632], [4.888, 1.22, 10.821], [5.119, 10.24, 10.214], [6.54, 9.72, 10.878], [2.228, 7.192, 5.998], [3.008, 9.762, 12.306], [4.264, 2.882, 6.159], [7.805, 0.562, 6.213], [8.265, 0.832, 7.758], [0.124, 9.949, 10.942], [5.727, 3.284, 9.681], [7.018, 5.428, 9.13], [6.435, 10.212, 6.209], [4.238, 3.925, 7.416], [1.365, 6.312, 11.753], [4.31, 6.599, 7.297], [1.306, 6.508, 10.11], [3.308, 7.849, 7.007], [0.629, 3.448, 11.412], [1.161, 7.692, 9.053], [10.08, 0.704, 10.0], [7.058, 3.302, 5.896], [7.95, 8.952, 10.628], [2.956, 5.941, 12.004], [5.545, 3.432, 5.28], [0.199, 7.421, 7.793], [9.64, 2.799, 11.768], [10.198, 7.249, 19.903], [4.438, 6.848, 15.147], [4.69, 3.773, 21.912], [0.808, 3.776, 23.386], [6.229, 8.954, 19.42], [0.782, 5.725, 16.146], [6.106, 5.528, 21.429], [3.576, 5.523, 21.624], [3.25, 0.272, 23.434], [5.005, 7.362, 19.754], [7.354, 2.022, 23.012], [6.157, 5.593, 19.335], [8.827, 5.524, 21.624], [7.355, 9.022, 23.012], [6.471, 1.002, 14.491], [2.14, 3.91, 19.792], [4.423, 9.364, 15.944], [8.499, 7.272, 23.436], [6.059, 3.776, 23.384], [6.103, 2.026, 21.427], [1.301, 1.871, 19.27], [2.105, 9.021, 23.014], [0.293, 4.1, 15.302], [4.809, 3.754, 19.748], [2.104, 5.522, 23.015], [4.691, 7.274, 21.913], [8.394, 9.315, 14.196], [3.041, 2.37, 18.031], [2.104, 2.022, 23.012], [0.809, 0.276, 23.386], [1.872, 6.969, 15.121], [9.942, 3.773, 21.912], [9.941, 7.275, 21.912], [0.808, 7.278, 23.388], [0.854, 2.027, 21.429], [7.44, 9.232, 17.748], [7.333, 3.738, 19.457], [8.523, 7.324, 17.494], [5.738, 5.81, 16.076], [3.577, 9.022, 21.624], [8.589, 0.715, 16.221], [7.033, 2.466, 15.72], [8.5, 0.272, 23.435], [10.31, 0.337, 19.813], [6.114, 1.923, 19.276], [2.126, 0.015, 18.765], [3.249, 7.27, 23.437], [3.576, 2.025, 21.623], [8.632, 2.625, 14.458], [8.826, 9.024, 21.624], [10.212, 2.268, 15.674], [3.25, 3.772, 23.438], [7.445, 5.436, 17.682], [9.94, 0.274, 21.911], [2.056, 5.022, 17.578], [0.952, 8.891, 19.332], [5.049, 0.185, 19.735], [4.69, 0.274, 21.911], [6.058, 0.277, 23.385], [0.856, 5.528, 21.43], [8.827, 2.024, 21.622], [6.058, 7.276, 23.388], [0.975, 5.658, 19.362], [0.855, 9.026, 21.428], [9.793, 7.098, 15.882], [0.229, 1.611, 17.598], [7.355, 5.522, 23.014], [6.105, 9.026, 21.429], [2.034, 7.311, 18.964], [4.743, 5.213, 17.796], [8.5, 3.772, 23.437], [9.05, 0.228, 18.086], [6.717, 9.544, 15.606], [10.06, 3.758, 19.64], [1.746, 1.452, 13.615], [3.394, 4.056, 18.477], [10.001, 8.954, 17.892], [3.251, 0.626, 13.17], [7.612, 0.648, 19.392], [6.99, 2.456, 11.816], [8.749, 4.17, 18.41], [1.891, 9.486, 15.442], [3.238, 8.208, 15.05], [0.679, 7.499, 12.542], [6.141, 4.139, 15.219], [8.326, 0.787, 13.296], [10.554, 8.569, 14.398], [8.67, 3.104, 17.034], [7.445, 7.258, 19.35], [7.051, 7.316, 16.107], [5.926, 1.815, 17.316], [3.035, 0.48, 16.688], [9.939, 5.595, 17.908], [1.926, 1.955, 15.28]]}, "run_times": ["melt and quench of 2 cells with the learned potential PET-MAD, 64 runs (166 atoms): 2,104 to 4,694 s each on 4 vCPUs (AMD EPYC, Intel Xeon).", "r²SCAN relaxation in VASP, 128 runs (166 atoms): 551 to 18,823 s each on 16 vCPUs (AMD EPYC, Intel Xeon).", "HSE06 single point in VASP, 4 runs (166 atoms): 1,430 to 2,333 s each on 16 vCPUs (AMD EPYC, Intel Xeon)."]}